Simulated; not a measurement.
{"formula": "WO3", "space_group": "R-3c", "property": "dielectric response", "method": {"name": "r²SCAN perturbation theory, at 0 K", "program": "dft", "known_error": "In our tests against measurements, in r²SCAN, electronic permittivities over 5, in transition metals' compounds, were typically 16% too high (12 crystals)."}, "notes": ["In our tests on crystals that have gaps under 1.5 eV and no Pb or Bi, the electronic permittivity was up to 40% off.", "The indices and the reflectance, at normal incidence, hold well below the gap and above the vibrations, and the polarisability is by Clausius and Mossotti's relation. A single permittivity is a mean over directions, and the single index and the reflectance follow from the mean electronic permittivity. The principal indices are listed lowest first, and the birefringence is their spread.", "Tensors have x along a and y in the plane of a and b, and a Born tensor is that of the atom at its site's listed position, with a row for each direction of the field.", "The listed frequencies are harmonic, at Γ and transverse, with each degenerate set given once, and a negative one is imaginary. Stability away from Γ wasn't calculated.", "The values leave out spin–orbit coupling.", "The remaining notes are on the crystal's structure and ground state.", "The gap in r²SCAN is typically 20 to 30% too narrow, by our tests.", "With spin–orbit coupling a gap in r²SCAN is usually too narrow, so it needn't be nearer the real one than the gap without."], "caution": "Some of these results are doubtful; see the notes after them.", "structure": {"cell": {"a": 5.245, "c": 13.153}, "sites": [["W", "6b", 0, 0, 0], ["O", "18e", 0.4353, 0, 0.25]], "relaxed_in": "r²SCAN", "starting_structure": "a calculated one from the Open Quantum Materials Database"}, "values": {"static_permittivity": null, "electronic_permittivity": 7.91, "ionic_permittivity": null, "refractive_index": 2.81, "principal_refractive_indices": [2.794, 2.794, 2.849], "birefringence": 0.056, "reflectance_below_the_gap": 0.226, "electronic_polarisability_Å3_per_formula_unit": 8.69, "static_permittivity_tensor": null, "electronic_permittivity_tensor": [[7.81, 0, 0], [0, 7.81, 0], [0, 0, 8.12]], "born_charges_e": [{"site": "W", "mean": 12.27, "tensor": [[12.11, -2.15, 0], [2.15, 12.11, 0], [0, 0, 12.59]]}, {"site": "O", "mean": -4.09, "tensor": [[-1.65, 0, 0], [0, -6.43, -3.51], [0, -3.53, -4.2]]}], "infrared_active_frequencies_cm-1": [-287, -271, 236, 325, 561, 572], "permittivity_that_each_adds": null, "other_optical_frequencies_cm-1": [102, 212, 224, 347, 445, 461, 542, 1063], "highest_polar_longitudinal_frequency_cm-1": 913}, "measured": ["Measured on WO3 (P21/c): electronic permittivity 5 (300 K).", "Measured on WO3 (P21/c): refractive index 2.5 (single crystal, 298 K, mean of principal indices, modified Chaulnes method).", "Measured on WO3 (P21/c): size of the birefringence 0.42 (single crystal, 298 K, maximum birefringence, modified Chaulnes method)."], "ground_state": {"method": "r²SCAN", "program": "dft", "energy_above_hull_meV_per_atom": 40, "magnetic_order": "none"}, "notes_on_the_results": {"notes": ["The least direct gap is only 1.35 eV in r²SCAN, whose gaps are usually too narrow, so the electronic permittivity and the figures that grow with it may be too large. In our tests r²SCAN's ε∞ was 7% above measurement in GaAs, but 29% in Cu₂O, whose band edge has d states.", "The static permittivity is too unsure to count as a result. A vibration at Γ is imaginary, at 287i cm⁻¹, so in r²SCAN the crystal would distort, unless zero-point motion or heat holds it. The ions' response holds only at a minimum. Moving the atoms along the vibration at 287i cm⁻¹ would lower the space group to R3c. From the electrons and the real vibrations alone, the static permittivity would be 15.8 in the plane of a and b and 13.6 along c, with a mean of 15.1. That leaves out a polar vibration that came out imaginary or at zero, so a real crystal's value may be far higher for a field along that vibration's dipole.", "The lowest optical vibration's kinetic energy is 79% O and 21% W, and the highest one's 100% O.", "The structure's symmetry forbids piezoelectricity.", "The remaining notes are on the crystal's structure and ground state.", "The crystal lies 40 meV per atom above another structure of this formula, a measured one (COD 2106293) in space group P-1."]}, "run_times": {"this_property": ["r²SCAN DFPT Γ-point phonons, permittivity and Born charges with their ground state (8 atoms, 6×6×6 k-mesh, 8×8×8 k-mesh for the density and further k-points of its own for the field's response): 49 s on 16 vCPUs (AMD EPYC)."]}}